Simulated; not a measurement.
{"formula": "Li2O", "space_group": "P4_2/mnm", "property": "lattice thermal conductivity", "of": {"temperature_K": 600}, "method": {"name": "the phonons' Boltzmann equation with three-phonon, four-phonon and isotope scattering, and wave-like tunnelling between branches, on forces from r²SCAN", "program": "The DFT code, phono3py 4.13 and FourPhonon 1.3, with our own scripts for the force constants", "known_error": "In our test of r²SCAN near 300 K on 7 crystals with such strongly damped phonons, it was typically a factor of 1.4 from the measured value, and mostly too low."}, "notes": ["The conductivity is a mean over directions, for the perfect lattice as it is at 0 K, whether or not that survives to this temperature.", "The force constants were fitted to the forces in 108 randomly displaced supercells, with Born charges found by perturbation theory with r²SCAN.", "The strongest bonds set the cubic forces' share, which says little of a loosely held atom.", "The carriers' medians are weighted by the heat that each mode carries, and that of the free path needn't be the product of the other two. These medians follow whichever modes still carry the heat, so more scattering can raise them.", "Branches are counted from the lowest at each wavevector.", "The phonons' mesh has 2,057 wavevectors, and a listed mode's share of the heat is that of all its equivalent wavevectors together. The modes nearest Γ also stand for the longer waves that the mesh misses, so their shares, and those of the lowest frequencies, depend on the mesh.", "Tunnelling between branches is in the conductivity, and is left out of the shares of the heat and of the medians.", "Wavevectors q are in the reciprocal axes of the conventional cell.", "The remaining notes are on the crystal's structure and ground state.", "The gap in r²SCAN is typically 20 to 30% too narrow, by our tests."], "caution": "Some of these results are doubtful; see the notes after them.", "values": {"conductivity_W_per_m_K": 9.5, "conductivity_by_axis_W_per_m_K": {"a": 7.6, "b": 7.6, "c": 13}, "isotopically_pure_conductivity_W_per_m_K": 9.6, "conductivity_in_100_nm_grains_W_per_m_K": 8.6, "conductivity_by_axis_within_one_100_nm_grain_W_per_m_K": {"a": 7.0, "b": 7.0, "c": 12}, "frequency_below_which_heat_is_carried_in_100_nm_grains_cm-1": {"50%": 211, "90%": 401}, "percent_of_heat_by_the_lowest_three_branches_in_100_nm_grains": 53, "lattice_thermal_diffusivity_mm2_per_s": 2.4, "isochoric_heat_capacity_MJ_per_m3_K": 4.02, "heat_carriers": {"median_free_path_nm": 4.5, "median_speed_km_per_s": 5.3, "median_lifetime_ps": 0.81, "percent_of_heat_capacity_that_carries_half_the_heat": 5.2}, "frequency_below_which_heat_is_carried_cm-1": {"50%": 192, "90%": 393}, "percent_of_heat_by_frequency_cm-1": {"0 to 50": 7, "50 to 100": 15, "100 to 150": 15, "150 to 200": 14, "200 to 250": 11, "250 to 300": 11, "300 to 350": 10, "350 to 400": 7, "400 to 450": 3, "450 to 500": 2, "over 500": 5}, "percent_of_heat_by_branch": {"1": 24, "2": 20, "3": 13, "4": 9, "5": 6, "6": 7, "7 to 18": 21}, "modes_that_carry_the_most_heat": [{"branch": 3, "at": "q = (1/11, 0, 1/17)", "equivalent_wavevectors": 8, "frequency_cm-1": 87, "speed_km_per_s": 9.6, "lifetime_ps": 4.5, "percent_of_heat": 2.2}, {"branch": 1, "at": "q = (1/11, 0, 0)", "equivalent_wavevectors": 4, "frequency_cm-1": 41, "speed_km_per_s": 5.8, "lifetime_ps": 15, "percent_of_heat": 1.6}, {"branch": 3, "at": "q = (0, 0, 1/17)", "equivalent_wavevectors": 2, "frequency_cm-1": 67, "speed_km_per_s": 10, "lifetime_ps": 9.2, "percent_of_heat": 1.4}, {"branch": 2, "at": "q = (1/11, 0, 1/17)", "equivalent_wavevectors": 8, "frequency_cm-1": 59, "speed_km_per_s": 6.2, "lifetime_ps": 5.7, "percent_of_heat": 1.1}, {"branch": 1, "at": "q = (0, 0, 1/17)", "equivalent_wavevectors": 2, "frequency_cm-1": 37, "speed_km_per_s": 5.8, "lifetime_ps": 20, "percent_of_heat": 1.0}, {"branch": 2, "at": "q = (0, 0, 1/17)", "equivalent_wavevectors": 2, "frequency_cm-1": 37, "speed_km_per_s": 5.8, "lifetime_ps": 20, "percent_of_heat": 1.0}, {"branch": 3, "at": "q = (1/11, 1/11, 1/17)", "equivalent_wavevectors": 8, "frequency_cm-1": 111, "speed_km_per_s": 9.1, "lifetime_ps": 2.5, "percent_of_heat": 1.0}, {"branch": 2, "at": "q = (1/11, 0, 0)", "equivalent_wavevectors": 4, "frequency_cm-1": 46, "speed_km_per_s": 6.5, "lifetime_ps": 6.4, "percent_of_heat": 0.9}], "heat_capacity_weighted_anharmonic_linewidth_percent_of_frequency": 4.2, "cubic_forces_at_classical_thermal_displacements_percent_of_harmonic": 28, "four_phonon_percent_of_heat_carrying_phonons_scattering": 14, "tunnelling_percent_of_conductivity": 9}, "structure": {"cell": {"a": 4.278, "c": 3.06}, "sites": [["Li", "4f", 0.3122, 0.3122, 0], ["O", "2a", 0, 0, 0]], "relaxed_in": "r²SCAN", "starting_structure": "a calculated one from the Open Quantum Materials Database"}, "ground_state": {"method": "r²SCAN", "program": "dft", "energy_above_hull_meV_per_atom": 73, "magnetic_order": "none"}, "notes_on_the_results": {"notes": ["The conductivity would be 16% higher without four-phonon scattering, and 2% lower in the relaxation-time approximation.", "Our own correction for the longest sound waves, which phono3py's mesh samples poorly, gives 5% of the conductivity.", "The grains' walls are taken to scatter every phonon. The conductivity in grains includes 0.88 W/(m K) of tunnelling, which was calculated again with the walls' scattering added to the modes' widths. The values by axis within one grain include tunnelling.", "Tunnelling isn't calculated again for the mean values without four-phonon scattering and with one isotope of each element, but is held at 0.88 W/(m K).", "By the fitted force constants, the lowest optical mode at Γ is 154 cm⁻¹, moving the atoms mostly perpendicular to c, with 100% of its kinetic energy on Li; and the lowest mode of the waves that double the cell, at M, is 97 cm⁻¹, moving the atoms mostly perpendicular to c, with 75% of its kinetic energy on O and 25% on Li. A mode can be low because its atoms are heavy, so these shares needn't show which atom is held most loosely.", "At 600 K its phonons are strongly damped. Heat then also shifts their frequencies, which is left out, and can change the value by a third or more.", "A separate calculation of its harmonic spectrum, by frozen waves, found no imaginary mode at its own wavevectors.", "The remaining notes are on the crystal's structure and ground state.", "The crystal lies 73 meV per atom above another structure of this formula, a measured one (COD 4121514) in space group Fm-3m."]}, "run_times": {"this_property": ["Drawing of randomly displaced supercells: 1 s on 4 vCPUs (AMD EPYC).", "r²SCAN single point, 112 runs: from 4 s (18 atoms, 12 k-points) to 9 s (30 atoms, 3×3×3 k-mesh) on 4 vCPUs (AMD EPYC), summing to 11 min.", "r²SCAN DFPT permittivity and Born charges with their ground state (6 atoms, 160 k-points, further k-points of its own for the field's response): 8 s on 4 vCPUs (AMD EPYC).", "phono3py and FourPhonon, phonon Boltzmann transport with three-phonon scattering and randomly sampled four-phonon processes, after a fit of force constants to given forces (6 atoms, 2,057 three-phonon q-points): 4.5 min on 16 vCPUs (AMD EPYC).", "Together these used 1.9 vCPU-hours."]}}